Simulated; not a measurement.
{"formula": "HfZrMoAu", "space_group": "P4mm", "property": "Bader charges", "method": {"name": "r²SCAN, with Bader's analysis of the density", "program": "our DFT code", "known_error": "In our tests on over 100 crystals, our DFT code's and VASP's mean charges of an element differed by 0.01 e in the median, and by about 0.3 e at most, in perchlorates, where our DFT code's match a calculation with all the electrons."}, "notes": ["A Bader charge is not an oxidation state: in a salt it's usually smaller, and in an alloy it also counts how the atoms share the space.", "Our own script averages the atoms' charges, and gives any maximum of the density on a bond between two like atoms of a non-metal or metalloid to those atoms.", "Electrons between the atoms, as in an electride, count as an atom's unless the density has a maximum there.", "The values leave out spin–orbit coupling."], "values": {"mean_charges_e": {"Hf": 1.3, "Zr": 1.32, "Mo": -1.11, "Au": -1.51}, "mean_basin_volumes_Å3": {"Hf": 14.8, "Zr": 14.7, "Mo": 21.6, "Au": 24.8}}, "structure": {"cell": {"a": 3.398, "c": 6.566}, "sites": [["Hf", "1a", 0, 0, 0], ["Zr", "1a", 0, 0, 0.4703], ["Mo", "1b", 0.5, 0.5, 0.2333], ["Au", "1b", 0.5, 0.5, 0.7394]], "relaxed_in": "r²SCAN", "starting_structure": "a calculated one from the Alexandria database"}, "ground_state": {"method": "r²SCAN", "program": "our DFT code", "energy_above_hull_meV_per_atom": 12, "magnetic_order": "none"}, "run_times": {"this_property": ["Our DFT code, r²SCAN single point with Bader charges (4 atoms, 2,744 k-points): 41 s on 4 vCPUs (AMD EPYC)."]}}